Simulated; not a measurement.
{"material": "amorphous Sc₀.₆Nd₀.₄O₁.₅ on 4H-SiC", "family": "amorphous insulators on GaN and silicon carbide", "design": {"channel": "4H-SiC", "host": "Sc", "guest": "Nd", "share": 0.4, "nitrogen": 0}, "what": "one cell of amorphous Sc₀.₆Nd₀.₄O₁.₅", "formula": "Nd16Sc24O60", "method": "Quenched from the melt with the learned potential PET-MAD, which also gave the vibrations, and relaxed with its cell in r²SCAN (our DFT code). The gap with vibrations is from one snapshot, so its difference from the gap at rest is noisy. A gap is at Γ. It passes over one filled level for every 20 anions, and up to as many empty ones that are spread over fewer than ten atoms. The optical permittivity is from r²SCAN in VASP.", "check_against_measurements": {"summary": "Barriers for holes were compared with 18 photoemission values from three groups, mostly of simple oxides on GaN. A change of insulator within one group's values was 0.63 eV off, against 1.03 eV for predicting no change, but among the metal oxides alone it was hardly better than predicting no change. Barriers for electrons failed the same check (1.6 eV off, no better than no change), and oxynitrides, the interface's own dipole and the other properties are unchecked.", "properties": {"barrier for holes": {"bar": "missed, with an error in a change of 0.63 eV, where 0.5 was allowed and predicting no change gives 1.03", "least_change_taken_as_resolved": "0.65 eV"}}, "failed": {"barrier for electrons": "an error in a change of 1.63 eV, against a bar of 0.50 and 1.60 for predicting no change"}}, "known_limit": "Against 12 measured cases on GaN and SiC, ten of this method's conduction edges were within about 0.8 eV, as often high as low. MgO's was about 3 eV too low, and that of an oxide of Al and Ti 1.5 eV too high. So a change in the barrier for electrons between insulators was no better than predicting none. Where our DFT code holds a lanthanide's 4f shell in the core, it uses pslibrary's PAW files with an added f projector. That projector was set by agreement with VASP, so a repeat in VASP isn't wholly independent.", "caveats": ["The learned potential treated Nd as La. DFT has Nd with its 4f shell in the core, so the edges leave out any 4f levels.", "By our own rule, a cell is partly crystallised if its cations' strongest Bragg peak is over half a perfect crystal's. Glassy ones have 0.15 to 0.4 of it, and some lie between.", "The hybrid's gaps of these glasses can miss those of real films by about 2 eV either way. Silica's is 9.9 eV against a measured 8.9 (Afanas'ev and Stesmans, 2000), and MgO's barriers on GaN are 2.3 eV for holes and 0.1 for electrons, against a measured 1.2 and 2.8 (Supardan and colleagues, 2019)."], "quench_ps": 14.4, "partly_crystallised": false, "density_g_cm3": 5.051, "optical_permittivity_zz": 4.086, "gap_ev": {"r2scan": 4.188, "hse06": 5.193, "dielectric_dependent_pbe0": 5.886, "dielectric_dependent_pbe0_with_vibrations": 5.541}, "cations": {"Nd": {"anions_around": 6.625, "median_bond_angstrom": 2.428}, "Sc": {"anions_around": 5.583, "median_bond_angstrom": 2.1}}, "largest_force_left_ev_angstrom": 0.045, "structure_from_learned_potential": {"lattice_angstrom": [[11.385, 0.0, 0.0], [0.0, 11.385, 0.0], [0.0, 0.0, 11.385]], "sites_fractional": [["Nd", 0.9381, 0.0207, 0.6061], ["Nd", 0.1152, 0.2819, 0.124], ["Nd", 0.679, 0.0406, 0.8366], ["Sc", 0.1935, 0.5714, 0.0399], ["Sc", 0.6141, 0.4177, 0.358], ["O", 0.2998, 0.055, 0.4228], ["O", 0.997, 0.8459, 0.7182], ["Nd", 0.5309, 0.1407, 0.4809], ["O", 0.0983, 0.8746, 0.3176], ["O", 0.2964, 0.9025, 0.6221], ["O", 0.4575, 0.0175, 0.0831], ["O", 0.4785, 0.9268, 0.816], ["O", 0.1468, 0.4935, 0.1907], ["Nd", 0.7813, 0.4107, 0.0829], ["O", 0.1885, 0.7298, 0.1371], ["O", 0.968, 0.0529, 0.3958], ["O", 0.4757, 0.5135, 0.2692], ["O", 0.5765, 0.4407, 0.0163], ["Sc", 0.7283, 0.7498, 0.8098], ["O", 0.8154, 0.0001, 0.21], ["Sc", 0.1516, 0.918, 0.1496], ["O", 0.5517, 0.4121, 0.6993], ["Nd", 0.9489, 0.5291, 0.8139], ["O", 0.7885, 0.1668, 0.9758], ["Sc", 0.2467, 0.8685, 0.4327], ["O", 0.7258, 0.042, 0.4847], ["Sc", 0.3981, 0.4129, 0.5821], ["Sc", 0.7006, 0.8782, 0.5244], ["O", 0.2816, 0.1295, 0.8081], ["O", 0.326, 0.8898, 0.2494], ["O", 0.7103, 0.5536, 0.2239], ["O", 0.0442, 0.1664, 0.9627], ["O", 0.2358, 0.4624, 0.5107], ["Sc", 0.2003, 0.2945, 0.8322], ["O", 0.3854, 0.2148, 0.6067], ["Sc", 0.9183, 0.9008, 0.3254], ["Sc", 0.3567, 0.7879, 0.1029], ["Sc", 0.4757, 0.2515, 0.7563], ["O", 0.5195, 0.7479, 0.1659], ["O", 0.9232, 0.2357, 0.1751], ["Sc", 0.7924, 0.6477, 0.3552], ["O", 0.6841, 0.7962, 0.3549], ["O", 0.2053, 0.402, 0.9699], ["O", 0.5809, 0.6713, 0.7554], ["O", 0.3334, 0.3842, 0.7587], ["Nd", 0.8118, 0.1832, 0.3445], ["Nd", 0.6251, 0.9225, 0.1833], ["Sc", 0.3841, 0.0255, 0.9208], ["O", 0.0787, 0.5834, 0.6605], ["O", 0.0709, 0.6583, 0.9367], ["Sc", 0.1289, 0.1223, 0.3883], ["O", 0.6719, 0.3092, 0.2268], ["O", 0.8428, 0.1423, 0.7399], ["Nd", 0.0966, 0.6589, 0.3177], ["O", 0.461, 0.349, 0.4289], ["O", 0.4227, 0.5886, 0.5804], ["O", 0.1194, 0.1146, 0.573], ["O", 0.3478, 0.2481, 0.1875], ["O", 0.5361, 0.0852, 0.2841], ["Sc", 0.4453, 0.8115, 0.6898], ["Sc", 0.6805, 0.5356, 0.6452], ["Sc", 0.2415, 0.6316, 0.5829], ["O", 0.1734, 0.0859, 0.2072], ["O", 0.6653, 0.5597, 0.4673], ["O", 0.0507, 0.3272, 0.7511], ["O", 0.3736, 0.6172, 0.028], ["Nd", 0.8966, 0.7585, 0.0418], ["Sc", 0.9085, 0.0875, 0.0759], ["Sc", 0.9676, 0.7138, 0.5894], ["Sc", 0.3582, 0.0641, 0.2426], ["O", 0.5056, 0.1698, 0.9073], ["O", 0.9392, 0.5816, 0.4417], ["O", 0.8156, 0.6534, 0.6831], ["O", 0.5239, 0.8472, 0.5364], ["O", 0.3106, 0.6958, 0.7541], ["O", 0.7302, 0.8932, 0.7009], ["O", 0.2659, 0.9018, 0.9895], ["O", 0.0023, 0.9305, 0.0627], ["O", 0.7376, 0.8664, 0.9607], ["Nd", 0.1576, 0.8133, 0.8233], ["Nd", 0.4987, 0.6903, 0.4013], ["Nd", 0.4394, 0.5446, 0.837], ["Sc", 0.2747, 0.0787, 0.6288], ["O", 0.9093, 0.7324, 0.2442], ["O", 0.7993, 0.6221, 0.9297], ["O", 0.6794, 0.2935, 0.4679], ["O", 0.8774, 0.8335, 0.4852], ["O", 0.1255, 0.7581, 0.5179], ["O", 0.8056, 0.415, 0.6922], ["Nd", 0.2999, 0.4048, 0.3155], ["Nd", 0.5253, 0.2395, 0.0993], ["O", 0.9298, 0.3899, 0.96], ["Nd", 0.0363, 0.3881, 0.5447], ["Sc", 0.9269, 0.2415, 0.8629], ["Sc", 0.5411, 0.5764, 0.1262], ["Sc", 0.758, 0.2618, 0.6263], ["O", 0.9011, 0.2428, 0.524], ["O", 0.2972, 0.6979, 0.4042], ["O", 0.609, 0.1668, 0.681], ["O", 0.1241, 0.2917, 0.3607]]}, "structure_after_r2scan": {"lattice_angstrom": [[11.46, 0.07, -0.072], [0.07, 11.107, 0.114], [-0.072, 0.114, 11.23]], "sites_fractional": [["Nd", 0.935, 0.0199, 0.5969], ["Nd", 0.1023, 0.2937, 0.1224], ["Nd", 0.6841, 0.0384, 0.8382], ["Sc", 0.1983, 0.5791, 0.0383], ["Sc", 0.6136, 0.4198, 0.3546], ["O", 0.3017, 0.0587, 0.4251], ["O", 0.0003, 0.8491, 0.7102], ["Nd", 0.5339, 0.1424, 0.4807], ["O", 0.1002, 0.8784, 0.3193], ["O", 0.2949, 0.8956, 0.6284], ["O", 0.4465, 0.9916, 0.0862], ["O", 0.4853, 0.9169, 0.8165], ["O", 0.1527, 0.4986, 0.1919], ["Nd", 0.775, 0.4085, 0.0691], ["O", 0.1853, 0.737, 0.1355], ["O", 0.9657, 0.0576, 0.3871], ["O", 0.473, 0.5161, 0.2696], ["O", 0.566, 0.4388, 0.0097], ["Sc", 0.7297, 0.7447, 0.8152], ["O", 0.7968, 0.0187, 0.2165], ["Sc", 0.1484, 0.9267, 0.147], ["O", 0.5546, 0.4061, 0.7016], ["Nd", 0.9542, 0.5275, 0.8163], ["O", 0.7788, 0.1868, 0.9732], ["Sc", 0.2461, 0.8667, 0.4309], ["O", 0.7283, 0.0466, 0.4891], ["Sc", 0.4039, 0.4106, 0.5811], ["Sc", 0.7019, 0.8772, 0.5228], ["O", 0.2893, 0.1324, 0.806], ["O", 0.3197, 0.8911, 0.2551], ["O", 0.7086, 0.5506, 0.2208], ["O", 0.0336, 0.1597, 0.971], ["O", 0.2393, 0.4566, 0.5106], ["Sc", 0.204, 0.2983, 0.8311], ["O", 0.3909, 0.2116, 0.6059], ["Sc", 0.9201, 0.9074, 0.3068], ["Sc", 0.3573, 0.8, 0.1043], ["Sc", 0.4775, 0.2436, 0.7598], ["O", 0.5152, 0.7487, 0.1749], ["O", 0.9129, 0.2513, 0.1778], ["Sc", 0.7928, 0.6454, 0.3524], ["O", 0.6809, 0.7966, 0.3506], ["O", 0.205, 0.4059, 0.9687], ["O", 0.5851, 0.6625, 0.7591], ["O", 0.3386, 0.384, 0.7591], ["Nd", 0.8079, 0.1901, 0.3468], ["Nd", 0.6237, 0.9225, 0.184], ["Sc", 0.3873, 0.0182, 0.9171], ["O", 0.0799, 0.5779, 0.6614], ["O", 0.0703, 0.6661, 0.9307], ["Sc", 0.1258, 0.1243, 0.3847], ["O", 0.6691, 0.3089, 0.2229], ["O", 0.8464, 0.1318, 0.7433], ["Nd", 0.097, 0.661, 0.317], ["O", 0.4634, 0.3448, 0.427], ["O", 0.428, 0.5916, 0.5782], ["O", 0.118, 0.1089, 0.5714], ["O", 0.3484, 0.2539, 0.1832], ["O", 0.5337, 0.088, 0.2792], ["Sc", 0.4495, 0.8023, 0.6876], ["Sc", 0.6814, 0.531, 0.6515], ["Sc", 0.2433, 0.626, 0.5831], ["O", 0.1739, 0.0962, 0.2044], ["O", 0.6651, 0.5622, 0.4688], ["O", 0.0523, 0.3298, 0.7498], ["O", 0.3756, 0.6243, 0.0258], ["Nd", 0.9098, 0.7558, 0.0378], ["Sc", 0.8945, 0.1014, 0.0821], ["Sc", 0.9685, 0.7132, 0.5879], ["Sc", 0.3563, 0.0678, 0.245], ["O", 0.514, 0.1569, 0.9139], ["O", 0.9433, 0.5722, 0.4403], ["O", 0.8199, 0.6489, 0.6878], ["O", 0.5237, 0.8525, 0.5328], ["O", 0.3135, 0.6845, 0.7558], ["O", 0.731, 0.8884, 0.7016], ["O", 0.2534, 0.9057, 0.9783], ["O", 0.9816, 0.9362, 0.1074], ["O", 0.7446, 0.8672, 0.9667], ["Nd", 0.1671, 0.8125, 0.8092], ["Nd", 0.4984, 0.6923, 0.3991], ["Nd", 0.4437, 0.5369, 0.8424], ["Sc", 0.2762, 0.0773, 0.6238], ["O", 0.9099, 0.7268, 0.238], ["O", 0.8024, 0.6137, 0.939], ["O", 0.6781, 0.2951, 0.4706], ["O", 0.877, 0.8324, 0.4756], ["O", 0.1259, 0.7527, 0.5152], ["O", 0.8044, 0.4046, 0.715], ["Nd", 0.3013, 0.4047, 0.3142], ["Nd", 0.5249, 0.2401, 0.1013], ["O", 0.9439, 0.3902, 0.9701], ["Nd", 0.039, 0.3914, 0.5391], ["Sc", 0.9273, 0.2448, 0.8595], ["Sc", 0.539, 0.5788, 0.1253], ["Sc", 0.7593, 0.2566, 0.6299], ["O", 0.9016, 0.2459, 0.5258], ["O", 0.2962, 0.693, 0.401], ["O", 0.6102, 0.1598, 0.6824], ["O", 0.1223, 0.2981, 0.3561]]}, "run_times": ["r²SCAN and HSE06 on the channel's crystal in our DFT code (8 atoms): 8 s on 16 vCPUs (Intel Xeon).", "melt, quench and vibrations of the glass with PET-MAD, 6 runs (100 atoms): 1,866 to 2,410 s each on 4 vCPUs (AMD EPYC).", "r²SCAN relaxation of the glass in our DFT code, 6 runs (100 atoms): 158 to 537 s each on 16 vCPUs (AMD EPYC).", "levels of the glass in our DFT code, once with HSE06 and twice with dielectric-dependent PBE0, 6 runs (100 atoms): 248 to 1,832 s each on 16 vCPUs (AMD EPYC, Intel Xeon).", "melt and quench of the insulator on the channel with PET-MAD, 10 runs (275 atoms): 833 to 2,153 s each on 16 vCPUs (AMD EPYC, Intel Xeon).", "r²SCAN relaxation of the stack in our DFT code, 10 runs (371 atoms): 246 to 1,046 s each on 16 vCPUs (AMD EPYC, Intel Xeon)."]}